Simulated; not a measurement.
{"formula": "SrCa7Mn7TiO24", "space_group": "R3m", "property": "band gap", "method": {"name": "HSE06, without phonons or spin–orbit coupling", "program": "dft", "known_error": "In our tests on 44 magnetic insulators of 3d metals, HSE06 missed the measured gap, mostly an edge of absorption, by 0.7 eV on average, and was usually too wide."}, "notes": ["Whether the gap is direct is left open, since the calculated cell is nearly 8 copies of a smaller one, whose bands it folds together.", "The remaining notes are on the crystal's structure and ground state.", "r²SCAN+U can choose the wrong magnetic order, or give one to a crystal that really has none."], "values": {"band_gap_eV": 1.98, "gap_type": null, "least_direct_gap_eV": null, "sizes_of_the_largest_moments_within_atomic_spheres_μB": {"Mn": 2.5}}, "structure": {"cell": {"a": 10.612, "c": 13}, "sites": [["Sr", "3a", 0, 0, -0.0009], ["Ca", "3a", 0, 0, 0.4959], ["Ca", "9b", 0.1653, 0.8347, 0.3307], ["Ca", "9b", 0.1678, 0.8322, 0.8321], ["Mn", "3a", 0, 0, 0.2489], ["Mn", "9b", 0.1662, 0.8338, 0.581], ["Mn", "9b", 0.1672, 0.8328, 0.0817], ["Ti", "3a", 0, 0, 0.7467], ["O", "9b", 0.0843, 0.9157, 0.1669], ["O", "9b", 0.0845, 0.9155, 0.6628], ["O", "9b", 0.2479, 0.7521, 0.4981], ["O", "9b", 0.2504, 0.7496, 0.9986], ["O", "18c", 0.0004, 0.2532, 0.9983], ["O", "18c", 0.0844, 0.4174, 0.1646]], "relaxed_in": "r²SCAN+U (U = 1.7 eV on Mn and 1.4 eV on Ti)", "starting_structure": "a calculated one from the Materials Project"}, "ground_state": {"method": "r²SCAN+U", "program": "dft", "energy_above_hull_meV_per_atom": 59, "band_gap_eV": 0.91, "magnetic_order": "ferrimagnetic"}, "run_times": {"this_property": ["HSE06 single point with band energies (40 atoms, 3×3×3 k-mesh, bands at 2 k-points, spin-polarised): 83 s on 32 vCPUs (AMD EPYC)."]}}